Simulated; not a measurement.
{"material": "P6₃/mmc AuSn(10-11) on Cmcm BaPd(010)", "family": "joints between two conductors", "design": {"substrate": "BaPd", "film": "AuSn", "fit": 1}, "method": "One abrupt interface between two stoichiometric slabs in vacuum, at 0 K, with the film strained to the substrate. Indices are on the axes of each space group's standard setting. Each crystal was relaxed beforehand in r²SCAN+rVV10 in VASP. The learned potential PET-MAD ranked its faces and endings, and with D3 chose the arrangement, and but for magnetic metals and some other magnets set the film's thinning and inner displacements and each slab's far face, which DFT holds as they are. r²SCAN+rVV10 in our DFT code (PAW, 480 eV, dipole correction) relaxed up to 6 Å on each side of the interface, and the same atoms of each slab alone, for up to three pairs of endings. The values are those of the pair with the highest work of separation less the cost of its two cuts, which is the potential's less what the bare slabs gain in DFT.", "check_against_measurements": {"summary": "The works were compared with published values for 30 pairs. The 6 pairs of solid elements, whose values rest on estimated surface energies, were 0.27 J/m² off (root mean square), but the 24 of a metal on a carbide, nitride or boride, mostly measured as liquid drops and then raised by 28% (the median by which the solid metals' calculated surface energies exceed their liquids' measured surface tensions), were 1.3 J/m² too high on average, and their differences hardly beat predicting none (1.15 against 1.26 J/m²). The work functions of 41 faces, nearly all of elements, were 0.31 eV off, and 0.11 eV too low on average. Works between other compounds, and the distance, are unchecked. About a fifth of the library was added after this comparison: most of its magnets, ordered alloys and semimetals, every crystal of over 24 atoms, and those with Pr, Nd or a noble gas.", "properties": {"work of separation": {"bar": "missed, with an error in a change of 1.18 J/m², against a bar of 0.45 and 1.44 for predicting no change", "least_change_taken_as_resolved": "1.45 J/m²"}, "contact potential": {"bar": "missed, with an error in a change of 0.41 eV, against a bar of 0.30 and 0.82 for predicting no change", "least_change_taken_as_resolved": "0.45 eV"}}}, "warnings": ["Nothing tests how far the two crystals would react in time, or whether this interface could be grown. Other faces, endings or oxygen contents can give very different values."], "caution": "Some of these results are doubtful; see the notes after them.", "substrate": {"formula": "BaPd", "space_group": "Cmcm", "lattice_lengths_A": [4.395, 11.812, 4.611], "face": "(010)", "cells_in_the_ending": 1, "outer_planes_before_relaxing": "Ba, Pd at 0.8 Å, Pd at 2.5 Å", "on_the_relaxed_bare_face": "each element's outermost atom lies at a depth of 0.0 Å for Ba and 1.0 Å for Pd", "bare_work_function_eV": 2.22}, "film": {"formula": "AuSn", "space_group": "P6_3/mmc", "lattice_lengths_A": [4.334, 4.334, 5.586], "face": "(10-11)", "cells_in_the_ending": 1, "outer_planes_before_relaxing": "Au, AuSn at 1.4 Å, Sn at 1.8 Å", "on_the_relaxed_bare_face": "each element's outermost atom lies at a depth of 0.0 Å for Au and 0.6 Å for Sn", "note": "The lattice lengths are the unstrained crystal's, and the bare levels the strained film's.", "bare_work_function_eV": 4.64}, "fit": "2 cells of AuSn(10-11) on 3 of BaPd(010), with [1-210] along [100], in 60.8 Å² and 56 atoms; the film is strained by +2.8% and +1.4% in the plane and −2.4% along its normal", "values": {"work_of_separation_J_per_m2": 1.73, "shortest_distance_across_A": 2.66, "contact_potential_eV": 2.42}, "standard_errors": {}, "definitions": {"work_of_separation_J_per_m2": "The energy to part the interface into two relaxed slabs, with the film still strained.", "shortest_distance_across_A": "The shortest distance between an atom of the substrate and one of the film.", "contact_potential_eV": "The film's work function less the substrate's, on the bare faces that join."}, "search": ["the learned potential PET-MAD, with D3's dispersion, relaxed 32 placings of 2 pairs of endings, and has a work of separation of 1.86 J/m² for this one", "BaPd ends, before relaxing and in one cell of its face, in Ba, Pd at 0.8 Å, Pd at 2.5 Å", "AuSn ends, before relaxing and in one cell of its face, in Au, AuSn at 1.4 Å, Sn at 1.8 Å"], "other_endings": ["in the same DFT with AuSn ending in AuSn, Sn at 0.5 Å, Au at 1.8 Å, which ranks 0.14 J/m² behind: contact potential +2.19 eV and work of separation 1.59 J/m², with a bare work function of 4.41 eV for AuSn and Sn–Pd nearest across (its joined cell's furthest atom, of Au, moved 2.53 Å; less sure, for a rearranged joined cell and the start of a reaction or of mixing)"], "bonding": "shortest distance across 2.66 Å (Au–Pd, the film's atom first); contacts within 1.17 times their covalent radii and 0.7 Å of both atoms' shortest: Au–Pd 4.9 per nm² at 2.66–2.70 Å, Sn–Ba 11.5 per nm² at 3.68–3.97 Å, Au–Ba 3.3 per nm² at 3.75–3.77 Å", "structure": {"cell_A": [[4.395, 0.0, 0.0], [0.0, 13.833, 0.0], [0.0, 0.0, 35.84]], "symbols": "Ba Pd Pd Ba Ba Pd Pd Ba Ba Pd Pd Ba Ba Pd Pd Ba Ba Pd Pd Ba Ba Pd Pd Ba Sn Au Sn Au Sn Au Sn Au Sn Au Sn Au Sn Au Sn Au Sn Au Sn Au Sn Au Sn Au Sn Au Sn Au Sn Au Sn Au", "substrate_atoms": 24, "positions_from_the_learned_potential_A": [[2.2, 1.16, 7.13], [4.39, 3.47, 8.11], [0.0, 1.16, 9.61], [2.19, 3.46, 10.45], [0.02, 1.14, 12.97], [2.21, 3.45, 13.68], [2.22, 1.15, 15.13], [0.04, 3.44, 16.4], [2.2, 5.77, 7.13], [4.39, 8.08, 8.11], [0.0, 5.77, 9.61], [2.19, 8.07, 10.45], [0.01, 5.78, 12.96], [2.2, 8.15, 13.69], [2.21, 5.81, 15.03], [0.02, 8.09, 16.45], [2.2, 10.38, 7.13], [4.39, 12.69, 8.11], [0.0, 10.38, 9.61], [2.19, 12.68, 10.45], [0.0, 10.39, 13.02], [2.2, 12.66, 13.73], [2.21, 10.39, 15.25], [0.02, 12.68, 16.49], [0.04, 8.9, 28.71], [2.24, 7.03, 28.47], [0.04, 5.39, 28.39], [2.24, 9.73, 27.08], [2.25, 7.16, 25.7], [0.05, 5.29, 25.54], [2.25, 3.39, 25.35], [0.05, 7.72, 23.99], [0.07, 4.87, 22.81], [0.04, 10.12, 22.5], [2.24, 8.33, 22.31], [2.27, 5.74, 21.34], [4.39, 9.89, 19.71], [2.16, 8.0, 19.49], [0.05, 5.9, 19.48], [2.21, 10.45, 17.97], [2.24, 1.98, 28.71], [0.04, 0.11, 28.47], [2.24, 12.31, 28.39], [0.04, 2.81, 27.08], [0.05, 0.24, 25.7], [2.25, 12.21, 25.54], [0.05, 10.31, 25.35], [2.25, 0.8, 23.99], [2.23, 12.0, 22.72], [2.25, 3.01, 22.25], [0.05, 1.24, 22.13], [0.03, 12.57, 20.95], [2.21, 3.36, 19.52], [2.23, 1.2, 17.82], [2.22, 12.84, 19.41], [2.25, 5.69, 17.69]], "relaxed_positions_A": [[2.2, 1.16, 7.13], [4.39, 3.47, 8.11], [0.0, 1.16, 9.61], [2.19, 3.46, 10.45], [0.01, 1.14, 12.98], [2.21, 3.45, 13.72], [2.22, 1.14, 15.18], [0.02, 3.45, 16.41], [2.2, 5.77, 7.13], [4.39, 8.08, 8.11], [0.0, 5.77, 9.61], [2.19, 8.07, 10.45], [0.01, 5.78, 12.96], [2.2, 8.15, 13.75], [2.21, 5.81, 15.08], [0.02, 8.1, 16.48], [2.2, 10.38, 7.13], [4.39, 12.69, 8.11], [0.0, 10.38, 9.61], [2.19, 12.68, 10.45], [0.01, 10.39, 13.03], [2.21, 12.66, 13.77], [2.21, 10.4, 15.29], [0.02, 12.69, 16.53], [0.03, 8.9, 28.78], [2.22, 7.03, 28.54], [0.02, 5.4, 28.46], [2.23, 9.73, 27.16], [2.23, 7.16, 25.77], [0.03, 5.29, 25.61], [2.23, 3.4, 25.43], [0.03, 7.72, 24.07], [0.04, 4.89, 22.88], [0.03, 10.09, 22.54], [2.23, 8.29, 22.37], [2.24, 5.71, 21.36], [4.41, 9.9, 19.73], [2.2, 7.99, 19.53], [0.04, 5.92, 19.52], [2.22, 10.46, 17.99], [2.23, 1.98, 28.78], [0.03, 0.11, 28.54], [2.22, 12.31, 28.46], [0.03, 2.82, 27.16], [0.03, 0.24, 25.77], [2.23, 12.21, 25.61], [0.03, 10.31, 25.43], [2.23, 0.8, 24.07], [2.22, 11.99, 22.78], [2.23, 3.01, 22.34], [0.04, 1.24, 22.22], [0.02, 12.56, 21.02], [2.2, 3.32, 19.61], [2.22, 1.21, 17.85], [2.22, 12.87, 19.48], [2.24, 5.66, 17.74]], "largest_force_eV_per_A": 0.017}, "notes_on_the_results": {"warnings": ["The joined cell has rearranged, moving an atom of Au in AuSn by 3.1 Å, and another search could end elsewhere.", "The crystals have begun to react or mix, and the values include that. These atoms have lost at least half of their shortest bonds to their own crystal, and are bonded to the other: 1 Au of AuSn (from Sn to Pd)."]}, "run_times": ["structure search with the learned potential PET-MAD and D3 (56 atoms): 171 s on 16 vCPUs (AMD EPYC).", "r²SCAN+rVV10 relaxation of a slab in our DFT code, 4 runs (32 to 56 atoms): 96 to 235 s each on 16 vCPUs (Intel Xeon).", "r²SCAN+rVV10 single point of a slab in our DFT code, 4 runs (32 to 56 atoms): 40 to 108 s each on 16 vCPUs (Intel Xeon).", "r²SCAN+rVV10 relaxation of a slab in our DFT code (24 atoms): 67 s on 16 vCPUs (Intel Xeon).", "r²SCAN+rVV10 single point of a slab in our DFT code (24 atoms): 81 s on 16 vCPUs (Intel Xeon)."]}